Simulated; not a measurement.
{"formula": "RbCuHfSe3", "space_group": "P2_1/m", "property": "effective masses", "method": {"name": "r²SCAN+rVV10 without spin–orbit coupling or phonons, as the bare bands' conductivity masses, averaged over each edge's carriers at 300 K", "program": "The DFT code and BoltzTraP2 26.3.1"}, "notes": ["A carrier's mass is the harmonic mean over directions.", "The distance to the next band is the least at one k-point, among the states within 0.1 eV of the edge.", "Values are capped at 50 mₑ. A heavier mass is only rough, and the interpolation's noise can make it far too light.", "Coordinates of k are in the reciprocal axes of the conventional cell.", "The remaining notes are on the crystal's structure and ground state.", "r²SCAN+rVV10 puts Cu's and Ag's filled d levels too high, so such a compound's gap is typically 0.6 to 1.1 eV too narrow, and can close."], "caution": "Some of these results are doubtful; see the notes after them.", "structure": {"cell": {"a": 8.905, "b": 3.88, "c": 9.626, "beta": 112.83}, "sites": [["Rb", "2e", 0.2285, 0.25, 0.2593], ["Cu", "2e", 0.0815, 0.25, 0.5991], ["Hf", "2e", 0.6892, 0.25, 0.1637], ["Se", "2e", 0.1169, 0.25, 0.8622], ["Se", "2e", 0.5302, 0.25, 0.8545], ["Se", "2e", 0.7791, 0.25, 0.4539]], "relaxed_in": "r²SCAN+rVV10", "starting_structure": "a calculated one from the Alexandria database"}, "values": {"electron_mass_mₑ": 0.66, "electron_masses_by_direction_mₑ": {"along b": 0.26, "at 7° from a": 1.6, "at 7° from the normal to the ab plane": 10}, "electron_density_of_states_mass_mₑ": 1.4, "effective_density_of_conduction_states_at_300_K_per_cm3": 4.2e+19, "conduction_bottom_at": "zone-boundary point k = (0, 0, 0.5)", "distance_to_the_next_conduction_band_eV": 0.26, "hole_mass_mₑ": 0.84, "hole_masses_by_direction_mₑ": {"along b": 0.35, "along [101]": 1.4, "at 5° from [10−1]": "over 50"}, "hole_density_of_states_mass_mₑ": 1.8, "effective_density_of_valence_states_at_300_K_per_cm3": 6e+19, "valence_top_at": "Γ", "distance_to_the_next_valence_band_eV": 0.33}, "ground_state": {"method": "r²SCAN+rVV10", "program": "dft", "energy_above_hull_meV_per_atom": 0, "magnetic_order": "none"}, "notes_on_the_results": {"notes": ["Holes, whose edge lies at Γ: 0.35 mₑ along b, 1.35 along [101] and 67 at 5° from [10−1], with a harmonic mean of 0.84. Their density-of-states mass, with all bands and valleys, is 1.79 mₑ. At the edge's own wavevector, the next band lies 0.43 eV lower. Among the states within 0.1 eV of the edge, that vertical distance falls to about 0.33 eV.", "The gap of these bands, 0.53 eV, is well under HSE06's with spin–orbit coupling, 1.08, so a light band's mass is probably too light."], "on_the_method": {"known_error": "These bands' gap is far from HSE06's, which our tests don't cover, and a light band's mass can then be off by a factor of two or more."}}, "run_times": {"this_property": ["r²SCAN+rVV10 single point with band energies, 6 runs (12 atoms, 72 k-points): from 16 s (bands at 52 k-points) to 37 s (bands at 320 k-points) on 16 vCPUs (Intel Xeon), summing to 2.9 min.", "BoltzTraP2, band interpolation and Boltzmann transport (12 atoms, 4 bands, 672 irreducible k-points): 22 s on 4 vCPUs (Intel Xeon).", "Together these used 48 vCPU-minutes."]}}